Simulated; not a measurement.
{"material": "amorphous Ge₀.₉Zn₀.₁O₁.₉ on GaN", "family": "amorphous insulators on GaN and silicon carbide", "design": {"channel": "GaN", "host": "Ge", "guest": "Zn", "share": 0.1, "nitrogen": 0}, "what": "one periodic stack of amorphous Ge₀.₉Zn₀.₁O₁.₉ and GaN(0001), with two interfaces", "formula": "Ga120Zn4Ge37H18N120O87", "method": "Quenched from the melt with the learned potential PET-MAD, and partly relaxed in r²SCAN with the channel's inner planes held. The barriers use this stack's line-up, HSE06 edges for the channel, and dielectric-dependent PBE0 edges for the vibrating glass. The channel is two mirrored halves, whose backs are capped with hydrogen and face each other across a gap.", "check_against_measurements": {"summary": "Barriers for holes were compared with 18 photoemission values from three groups, mostly of simple oxides on GaN. A change of insulator within one group's values was 0.63 eV off, against 1.03 eV for predicting no change, but among the metal oxides alone it was hardly better than predicting no change. Barriers for electrons failed the same check (1.6 eV off, no better than no change), and oxynitrides, the interface's own dipole and the other properties are unchecked.", "properties": {"barrier for holes": {"bar": "missed, with an error in a change of 0.63 eV, where 0.5 was allowed and predicting no change gives 1.03", "least_change_taken_as_resolved": "0.65 eV"}}, "failed": {"barrier for electrons": "an error in a change of 1.63 eV, against a bar of 0.50 and 1.60 for predicting no change"}}, "known_limit": "Against 12 measured cases on GaN and SiC, ten of this method's conduction edges were within about 0.8 eV, as often high as low. MgO's was about 3 eV too low, and that of an oxide of Al and Ti 1.5 eV too high. So a change in the barrier for electrons between insulators was no better than predicting none.", "caveats": ["By our own rule, a cell is partly crystallised if its cations' strongest Bragg peak is over half a perfect crystal's. Glassy ones have 0.15 to 0.4 of it, and some lie between.", "The hybrid's gaps of these glasses can miss those of real films by about 2 eV either way. Silica's is 9.9 eV against a measured 8.9 (Afanas'ev and Stesmans, 2000), and MgO's barriers on GaN are 2.3 eV for holes and 0.1 for electrons, against a measured 1.2 and 2.8 (Supardan and colleagues, 2019)."], "quench_ps": 13.8, "partly_crystallised": false, "strongest_bragg_peak_of_the_cations": 0.235, "barriers_ev": {"electrons": 1.414, "holes": 1.591}, "r2scan_gap_at_one_k_point_ev": 1.262, "largest_force_left_ev_angstrom": 0.097, "structure_from_learned_potential": {"lattice_angstrom": [[9.567, 5.524, 0.0], [-9.567, 5.524, 0.0], [0.0, 0.0, 49.204]], "sites_fractional": [["Ga", 0.004, 0.4924, 0.5729], ["Ga", 0.1661, 0.8335, 0.568], ["Ga", 0.0059, 0.0042, 0.5707], ["Ga", 0.1712, 0.3317, 0.5704], ["Ga", 0.3171, 0.6549, 0.5686], ["Ga", 0.3327, 0.1642, 0.5659], ["Ga", 0.5068, 0.5006, 0.5699], ["Ga", 0.6657, 0.8344, 0.5705], ["Ga", 0.4899, 0.9862, 0.5706], ["Ga", 0.6649, 0.3289, 0.5704], ["Ga", 0.8396, 0.6702, 0.5716], ["Ga", 0.8388, 0.1823, 0.5706], ["N", 0.1585, 0.666, 0.5554], ["N", 0.3349, 0.9981, 0.556], ["N", 0.1664, 0.1658, 0.5558], ["N", 0.338, 0.4983, 0.5576], ["N", 0.4923, 0.8225, 0.5571], ["N", 0.5029, 0.3322, 0.5559], ["N", 0.6724, 0.6704, 0.558], ["N", 0.8371, 0.0081, 0.5596], ["N", 0.6601, 0.1576, 0.5586], ["N", 0.8345, 0.4982, 0.5593], ["N", 0.0007, 0.8378, 0.5567], ["N", 0.0085, 0.3346, 0.5562], ["Ga", 0.165, 0.6661, 0.5167], ["Ga", 0.3339, 0.9992, 0.5167], ["Ga", 0.1655, 0.1665, 0.5168], ["Ga", 0.334, 0.4994, 0.5176], ["Ga", 0.499, 0.8317, 0.5175], ["Ga", 0.5013, 0.3339, 0.5168], ["Ga", 0.668, 0.6673, 0.518], ["Ga", 0.8345, 0.0018, 0.5185], ["Ga", 0.6655, 0.1651, 0.518], ["Ga", 0.8345, 0.5004, 0.5187], ["Ga", 0.9997, 0.8339, 0.5174], ["Ga", 0.0014, 0.3342, 0.5173], ["N", 0.0, 0.5, 0.5044], ["N", 0.1667, 0.8333, 0.5044], ["N", 0.0, 0.0, 0.5044], ["N", 0.1667, 0.3333, 0.5044], ["N", 0.3333, 0.6667, 0.5044], ["N", 0.3333, 0.1667, 0.5044], ["N", 0.5, 0.5, 0.5044], ["N", 0.6667, 0.8333, 0.5044], ["N", 0.5, 0.0, 0.5044], ["N", 0.6667, 0.3333, 0.5044], ["N", 0.8333, 0.6667, 0.5044], ["N", 0.8333, 0.1667, 0.5044], ["Ga", 0.0, 0.5, 0.4647], ["Ga", 0.1667, 0.8333, 0.4647], ["Ga", 0.0, 0.0, 0.4647], ["Ga", 0.1667, 0.3333, 0.4647], ["Ga", 0.3333, 0.6667, 0.4647], ["Ga", 0.3333, 0.1667, 0.4647], ["Ga", 0.5, 0.5, 0.4647], ["Ga", 0.6667, 0.8333, 0.4647], ["Ga", 0.5, 0.0, 0.4647], ["Ga", 0.6667, 0.3333, 0.4647], ["Ga", 0.8333, 0.6667, 0.4647], ["Ga", 0.8333, 0.1667, 0.4647], ["N", 0.1667, 0.6667, 0.4517], ["N", 0.3333, 1.0, 0.4517], ["N", 0.1667, 0.1667, 0.4517], ["N", 0.3333, 0.5, 0.4517], ["N", 0.5, 0.8333, 0.4517], ["N", 0.5, 0.3333, 0.4517], ["N", 0.6667, 0.6667, 0.4517], ["N", 0.8333, 1.0, 0.4517], ["N", 0.6667, 0.1667, 0.4517], ["N", 0.8333, 0.5, 0.4517], ["N", 0.0, 0.8333, 0.4517], ["N", 1.0, 0.3333, 0.4517], ["Ga", 0.1667, 0.6667, 0.4119], ["Ga", 0.3333, 1.0, 0.4119], ["Ga", 0.1667, 0.1667, 0.4119], ["Ga", 0.3333, 0.5, 0.4119], ["Ga", 0.5, 0.8333, 0.4119], ["Ga", 0.5, 0.3333, 0.4119], ["Ga", 0.6667, 0.6667, 0.4119], ["Ga", 0.8333, 1.0, 0.4119], ["Ga", 0.6667, 0.1667, 0.4119], ["Ga", 0.8333, 0.5, 0.4119], ["Ga", 0.0, 0.8333, 0.4119], ["Ga", 1.0, 0.3333, 0.4119], ["N", 0.0, 0.5, 0.3989], ["N", 0.1667, 0.8333, 0.3989], ["N", 0.0, 0.0, 0.3989], ["N", 0.1667, 0.3333, 0.3989], ["N", 0.3333, 0.6667, 0.3989], ["N", 0.3333, 0.1667, 0.3989], ["N", 0.5, 0.5, 0.3989], ["N", 0.6667, 0.8333, 0.3989], ["N", 0.5, 0.0, 0.3989], ["N", 0.6667, 0.3333, 0.3989], ["N", 0.8333, 0.6667, 0.3989], ["N", 0.8333, 0.1667, 0.3989], ["Ga", 0.0, 0.5, 0.3591], ["Ga", 0.1667, 0.8333, 0.3591], ["Ga", 0.0, 0.0, 0.3591], ["Ga", 0.1667, 0.3333, 0.3591], ["Ga", 0.3333, 0.6667, 0.3591], ["Ga", 0.3333, 0.1667, 0.3591], ["Ga", 0.5, 0.5, 0.3591], ["Ga", 0.6667, 0.8333, 0.3591], ["Ga", 0.5, 0.0, 0.3591], ["Ga", 0.6667, 0.3333, 0.3591], ["Ga", 0.8333, 0.6667, 0.3591], ["Ga", 0.8333, 0.1667, 0.3591], ["N", 0.1667, 0.6667, 0.3461], ["N", 0.3333, 1.0, 0.3461], ["N", 0.1667, 0.1667, 0.3461], ["N", 0.3333, 0.5, 0.3461], ["N", 0.5, 0.8333, 0.3461], ["N", 0.5, 0.3333, 0.3461], ["N", 0.6667, 0.6667, 0.3461], ["N", 0.8333, 1.0, 0.3461], ["N", 0.6667, 0.1667, 0.3461], ["N", 0.8333, 0.5, 0.3461], ["N", 0.0, 0.8333, 0.3461], ["N", 1.0, 0.3333, 0.3461], ["H", 0.3333, 1.0, 0.3254], ["H", 0.1667, 0.1667, 0.3254], ["H", 0.3333, 0.5, 0.3254], ["H", 0.5, 0.8333, 0.3254], ["H", 0.6667, 0.6667, 0.3254], ["H", 0.6667, 0.1667, 0.3254], ["H", 0.8333, 0.5, 0.3254], ["H", 0.0, 0.8333, 0.3254], ["H", 1.0, 0.3333, 0.3254], ["Ga", 0.0047, 0.5036, 0.0017], ["Ga", 0.167, 0.8376, 0.9996], ["Ga", 0.9939, 0.99, 0.9998], ["Ga", 0.1645, 0.3322, 0.9974], ["Ga", 0.3355, 0.6748, 0.9956], ["Ga", 0.3321, 0.1671, 0.0041], ["Ga", 0.5102, 0.5065, 0.9984], ["Ga", 0.664, 0.8441, 0.9994], ["Ga", 0.4965, 0.0011, 0.0024], ["Ga", 0.6666, 0.3292, 0.0002], ["Ga", 0.8157, 0.6571, 0.9993], ["Ga", 0.8373, 0.1745, 0.0019], ["N", 0.172, 0.674, 0.0126], ["N", 0.3303, 0.0024, 0.0148], ["N", 0.1621, 0.1617, 0.0122], ["N", 0.3366, 0.5024, 0.0092], ["N", 0.4968, 0.8342, 0.0138], ["N", 0.501, 0.3345, 0.0126], ["N", 0.6648, 0.6786, 0.0138], ["N", 0.8356, 0.005, 0.0129], ["N", 0.6674, 0.1681, 0.0142], ["N", 0.8311, 0.4989, 0.0122], ["N", 0.9907, 0.8219, 0.0127], ["N", 0.0063, 0.3371, 0.0143], ["Ga", 0.1691, 0.6687, 0.0522], ["Ga", 0.3327, 0.9994, 0.0538], ["Ga", 0.1649, 0.166, 0.0526], ["Ga", 0.3339, 0.5013, 0.0508], ["Ga", 0.4994, 0.8322, 0.0526], ["Ga", 0.501, 0.3344, 0.053], ["Ga", 0.6669, 0.669, 0.0529], ["Ga", 0.8332, 0.9999, 0.0525], ["Ga", 0.667, 0.1669, 0.0534], ["Ga", 0.8336, 0.5005, 0.0525], ["Ga", 0.9987, 0.8313, 0.0523], ["Ga", 0.0014, 0.3336, 0.0532], ["N", 0.0, 0.5, 0.0658], ["N", 0.1667, 0.8333, 0.0658], ["N", 0.0, 0.0, 0.0658], ["N", 0.1667, 0.3333, 0.0658], ["N", 0.3333, 0.6667, 0.0658], ["N", 0.3333, 0.1667, 0.0658], ["N", 0.5, 0.5, 0.0658], ["N", 0.6667, 0.8333, 0.0658], ["N", 0.5, 0.0, 0.0658], ["N", 0.6667, 0.3333, 0.0658], ["N", 0.8333, 0.6667, 0.0658], ["N", 0.8333, 0.1667, 0.0658], ["Ga", 0.0, 0.5, 0.1056], ["Ga", 0.1667, 0.8333, 0.1056], ["Ga", 0.0, 0.0, 0.1056], ["Ga", 0.1667, 0.3333, 0.1056], ["Ga", 0.3333, 0.6667, 0.1056], ["Ga", 0.3333, 0.1667, 0.1056], ["Ga", 0.5, 0.5, 0.1056], ["Ga", 0.6667, 0.8333, 0.1056], ["Ga", 0.5, 0.0, 0.1056], ["Ga", 0.6667, 0.3333, 0.1056], ["Ga", 0.8333, 0.6667, 0.1056], ["Ga", 0.8333, 0.1667, 0.1056], ["N", 0.1667, 0.6667, 0.1186], ["N", 0.3333, 1.0, 0.1186], ["N", 0.1667, 0.1667, 0.1186], ["N", 0.3333, 0.5, 0.1186], ["N", 0.5, 0.8333, 0.1186], ["N", 0.5, 0.3333, 0.1186], ["N", 0.6667, 0.6667, 0.1186], ["N", 0.8333, 1.0, 0.1186], ["N", 0.6667, 0.1667, 0.1186], ["N", 0.8333, 0.5, 0.1186], ["N", 0.0, 0.8333, 0.1186], ["N", 1.0, 0.3333, 0.1186], ["Ga", 0.1667, 0.6667, 0.1584], ["Ga", 0.3333, 1.0, 0.1584], ["Ga", 0.1667, 0.1667, 0.1584], ["Ga", 0.3333, 0.5, 0.1584], ["Ga", 0.5, 0.8333, 0.1584], ["Ga", 0.5, 0.3333, 0.1584], ["Ga", 0.6667, 0.6667, 0.1584], ["Ga", 0.8333, 1.0, 0.1584], ["Ga", 0.6667, 0.1667, 0.1584], ["Ga", 0.8333, 0.5, 0.1584], ["Ga", 0.0, 0.8333, 0.1584], ["Ga", 1.0, 0.3333, 0.1584], ["N", 0.0, 0.5, 0.1714], ["N", 0.1667, 0.8333, 0.1714], ["N", 0.0, 0.0, 0.1714], ["N", 0.1667, 0.3333, 0.1714], ["N", 0.3333, 0.6667, 0.1714], ["N", 0.3333, 0.1667, 0.1714], ["N", 0.5, 0.5, 0.1714], ["N", 0.6667, 0.8333, 0.1714], ["N", 0.5, 0.0, 0.1714], ["N", 0.6667, 0.3333, 0.1714], ["N", 0.8333, 0.6667, 0.1714], ["N", 0.8333, 0.1667, 0.1714], ["Ga", 0.0, 0.5, 0.2111], ["Ga", 0.1667, 0.8333, 0.2111], ["Ga", 0.0, 0.0, 0.2111], ["Ga", 0.1667, 0.3333, 0.2111], ["Ga", 0.3333, 0.6667, 0.2111], ["Ga", 0.3333, 0.1667, 0.2111], ["Ga", 0.5, 0.5, 0.2111], ["Ga", 0.6667, 0.8333, 0.2111], ["Ga", 0.5, 0.0, 0.2111], ["Ga", 0.6667, 0.3333, 0.2111], ["Ga", 0.8333, 0.6667, 0.2111], ["Ga", 0.8333, 0.1667, 0.2111], ["N", 0.1667, 0.6667, 0.2241], ["N", 0.3333, 1.0, 0.2241], ["N", 0.1667, 0.1667, 0.2241], ["N", 0.3333, 0.5, 0.2241], ["N", 0.5, 0.8333, 0.2241], ["N", 0.5, 0.3333, 0.2241], ["N", 0.6667, 0.6667, 0.2241], ["N", 0.8333, 1.0, 0.2241], ["N", 0.6667, 0.1667, 0.2241], ["N", 0.8333, 0.5, 0.2241], ["N", 0.0, 0.8333, 0.2241], ["N", 1.0, 0.3333, 0.2241], ["H", 0.3333, 1.0, 0.2449], ["H", 0.1667, 0.1667, 0.2449], ["H", 0.3333, 0.5, 0.2449], ["H", 0.5, 0.8333, 0.2449], ["H", 0.6667, 0.6667, 0.2449], ["H", 0.6667, 0.1667, 0.2449], ["H", 0.8333, 0.5, 0.2449], ["H", 0.0, 0.8333, 0.2449], ["H", 1.0, 0.3333, 0.2449], ["Ge", 0.433, 0.3151, 0.8327], ["O", 0.5901, 0.7516, 0.7361], ["Ge", 0.0571, 0.083, 0.9017], ["O", 0.2576, 0.2546, 0.8233], ["O", 0.8728, 0.8542, 0.6489], ["O", 0.4017, 0.9779, 0.6551], ["Ge", 0.7561, 0.2821, 0.6283], ["Ge", 0.6804, 0.6037, 0.8426], ["O", 0.2662, 0.3901, 0.7748], ["O", 0.1478, 0.2814, 0.9619], ["O", 0.7748, 0.7688, 0.86], ["O", 0.6285, 0.626, 0.6687], ["O", 0.3741, 0.5511, 0.6358], ["O", 0.6843, 0.2215, 0.8756], ["O", 0.4962, 0.4825, 0.8463], ["Ge", 0.9466, 0.8914, 0.8508], ["O", 0.5719, 0.1297, 0.6936], ["O", 0.9548, 0.9221, 0.8151], ["Ge", 0.9923, 0.8418, 0.627], ["O", 0.3915, 0.6075, 0.6907], ["O", 0.4681, 0.8295, 0.9156], ["Ge", 0.734, 0.1663, 0.7059], ["O", 0.2621, 0.961, 0.8139], ["O", 0.8578, 0.1931, 0.6807], ["O", 0.1811, 0.9046, 0.9649], ["O", 0.5907, 0.1105, 0.8213], ["O", 0.889, 0.6939, 0.6075], ["Ge", 0.4062, 0.9777, 0.6915], ["Zn", 0.8736, 0.4874, 0.686], ["Ge", 0.2744, 0.3397, 0.9366], ["O", 0.5235, 0.3185, 0.8022], ["Ge", 0.1182, 0.4739, 0.7191], ["O", 0.2063, 0.1046, 0.7712], ["O", 0.7148, 0.1067, 0.63], ["Zn", 0.8398, 0.0214, 0.9463], ["Ge", 0.7559, 0.9056, 0.7321], ["O", 0.0595, 0.9301, 0.9132], ["O", 0.5367, 0.481, 0.606], ["Ge", 0.1859, 0.1854, 0.6274], ["O", 0.1418, 0.5672, 0.786], ["O", 0.8472, 0.1959, 0.9649], ["O", 0.2507, 0.9503, 0.7042], ["O", 0.4433, 0.8675, 0.7116], ["Ge", 0.8805, 0.9827, 0.7913], ["Ge", 0.003, 0.5538, 0.9371], ["O", 0.6082, 0.2797, 0.6096], ["O", 0.8157, 0.8845, 0.7008], ["O", 0.3471, 0.5152, 0.929], ["O", 0.1754, 0.8523, 0.6051], ["O", 0.068, 0.5771, 0.7014], ["O", 0.0127, 0.6981, 0.8088], ["O", 0.0602, 0.4049, 0.6491], ["O", 0.2405, 0.7179, 0.8382], ["O", 0.5541, 0.8373, 0.657], ["Ge", 0.0351, 0.2697, 0.6717], ["O", 0.2241, 0.2302, 0.9083], ["O", 0.9378, 0.6709, 0.9451], ["O", 0.8654, 0.3967, 0.9217], ["O", 0.1794, 0.8298, 0.7616], ["Ge", 0.4922, 0.657, 0.6609], ["O", 0.3332, 0.6396, 0.8828], ["O", 0.4334, 0.948, 0.8672], ["Ge", 0.5961, 0.4206, 0.9446], ["O", 0.0023, 0.1638, 0.7903], ["Ge", 0.592, 0.9291, 0.6263], ["Ge", 0.2726, 0.9932, 0.779], ["O", 0.8673, 0.3273, 0.5991], ["O", 0.4803, 0.0155, 0.9666], ["O", 0.0524, 0.0118, 0.6096], ["Ge", 0.15, 0.804, 0.8315], ["O", 0.0227, 0.0537, 0.8666], ["O", 0.8708, 0.9188, 0.7575], ["O", 0.0074, 0.3729, 0.7458], ["O", 0.0631, 0.8303, 0.8578], ["O", 0.0401, 0.4953, 0.9664], ["O", 0.6312, 0.4514, 0.9115], ["O", 0.3523, 0.2734, 0.6475], ["O", 0.7052, 0.9334, 0.7972], ["O", 0.4352, 0.1973, 0.8557], ["O", 0.6613, 0.8893, 0.9627], ["O", 0.1399, 0.3519, 0.7003], ["O", 0.9385, 0.9243, 0.964], ["Ge", 0.183, 0.2241, 0.7912], ["O", 0.9287, 0.1065, 0.915], ["Ge", 0.5433, 0.1192, 0.8558], ["O", 0.6674, 0.6681, 0.8097], ["O", 0.1523, 0.6371, 0.9177], ["Ge", 0.3242, 0.6573, 0.9195], ["Ge", 0.5769, 0.1979, 0.7935], ["O", 0.6543, 0.5511, 0.9707], ["Ge", 0.8572, 0.3871, 0.7523], ["O", 0.3696, 0.7284, 0.9599], ["Ge", 0.4384, 0.7151, 0.719], ["Ge", 0.5279, 0.9176, 0.9462], ["Ge", 0.2074, 0.5345, 0.6323], ["Ge", 0.2637, 0.8537, 0.635], ["O", 0.6634, 0.8493, 0.607], ["O", 0.7585, 0.5076, 0.8496], ["O", 0.4155, 0.3328, 0.9547], ["O", 0.9195, 0.5661, 0.757], ["Ge", 0.8, 0.7557, 0.6778], ["O", 0.523, 0.7782, 0.8407], ["O", 0.7769, 0.3887, 0.6546], ["O", 0.167, 0.3062, 0.6075], ["O", 0.2375, 0.6929, 0.6467], ["O", 0.7404, 0.0573, 0.7308], ["O", 0.7847, 0.3394, 0.7185], ["Zn", 0.7101, 0.3997, 0.8821], ["Ge", 0.0344, 0.8585, 0.9452], ["Ge", 0.4717, 0.3184, 0.6205], ["O", 0.4508, 0.0787, 0.77], ["O", 0.2836, 0.5897, 0.7383], ["Ge", 0.3875, 0.7752, 0.8599], ["O", 0.113, 0.8496, 0.6523], ["O", 0.4411, 0.6948, 0.7854], ["Ge", 0.7588, 0.2416, 0.9407], ["O", 0.0751, 0.1534, 0.6563], ["O", 0.6535, 0.0816, 0.9261], ["O", 0.7386, 0.2764, 0.7757], ["O", 0.3269, 0.1734, 0.6033], ["O", 0.8894, 0.673, 0.6904], ["Ge", 0.065, 0.6699, 0.7778], ["Zn", 0.091, 0.7859, 0.6939], ["Ge", 0.2839, 0.5536, 0.7763], ["O", 0.4462, 0.9161, 0.6074], ["O", 0.1779, 0.5532, 0.5978], ["O", 0.6674, 0.3176, 0.961], ["Ge", 0.5816, 0.765, 0.8092]]}, "structure_after_r2scan": {"lattice_angstrom": [[9.567, 5.524, 0.0], [-9.567, 5.524, 0.0], [0.0, 0.0, 49.204]], "sites_fractional": [["Ga", 0.0048, 0.4924, 0.5728], ["Ga", 0.1664, 0.8332, 0.5681], ["Ga", 0.0061, 0.0038, 0.5708], ["Ga", 0.1713, 0.3318, 0.5706], ["Ga", 0.3176, 0.6551, 0.5688], ["Ga", 0.3329, 0.1641, 0.5661], ["Ga", 0.5072, 0.5007, 0.57], ["Ga", 0.6655, 0.8337, 0.5706], ["Ga", 0.4903, 0.986, 0.5708], ["Ga", 0.6653, 0.3288, 0.5705], ["Ga", 0.8397, 0.67, 0.5717], ["Ga", 0.8389, 0.1821, 0.5708], ["N", 0.1594, 0.6661, 0.5554], ["N", 0.3352, 0.9981, 0.5561], ["N", 0.1666, 0.1657, 0.5559], ["N", 0.3382, 0.4983, 0.5577], ["N", 0.4927, 0.8227, 0.5571], ["N", 0.5032, 0.3321, 0.5561], ["N", 0.6727, 0.6702, 0.558], ["N", 0.8373, 0.0078, 0.5598], ["N", 0.6606, 0.1579, 0.5586], ["N", 0.835, 0.498, 0.5594], ["N", 0.0012, 0.8377, 0.5568], ["N", 0.0086, 0.3345, 0.5563], ["Ga", 0.1651, 0.6661, 0.5167], ["Ga", 0.334, 0.9992, 0.5168], ["Ga", 0.1655, 0.1666, 0.5169], ["Ga", 0.334, 0.4994, 0.5177], ["Ga", 0.4988, 0.8317, 0.5175], ["Ga", 0.5013, 0.334, 0.5169], ["Ga", 0.668, 0.6673, 0.5181], ["Ga", 0.8346, 0.0018, 0.5185], ["Ga", 0.6655, 0.1651, 0.518], ["Ga", 0.8345, 0.5004, 0.5187], ["Ga", 0.9997, 0.834, 0.5174], ["Ga", 0.0016, 0.3342, 0.5173], ["N", 0.0, 0.5, 0.5044], ["N", 0.1667, 0.8333, 0.5044], ["N", 0.0, 0.0, 0.5044], ["N", 0.1667, 0.3333, 0.5044], ["N", 0.3333, 0.6667, 0.5044], ["N", 0.3333, 0.1667, 0.5044], ["N", 0.5, 0.5, 0.5044], ["N", 0.6667, 0.8333, 0.5044], ["N", 0.5, 0.0, 0.5044], ["N", 0.6667, 0.3333, 0.5044], ["N", 0.8333, 0.6667, 0.5044], ["N", 0.8333, 0.1667, 0.5044], ["Ga", 0.0, 0.5, 0.4647], ["Ga", 0.1667, 0.8333, 0.4647], ["Ga", 0.0, 0.0, 0.4647], ["Ga", 0.1667, 0.3333, 0.4647], ["Ga", 0.3333, 0.6667, 0.4647], ["Ga", 0.3333, 0.1667, 0.4647], ["Ga", 0.5, 0.5, 0.4647], ["Ga", 0.6667, 0.8333, 0.4647], ["Ga", 0.5, 0.0, 0.4647], ["Ga", 0.6667, 0.3333, 0.4647], ["Ga", 0.8333, 0.6667, 0.4647], ["Ga", 0.8333, 0.1667, 0.4647], ["N", 0.1667, 0.6667, 0.4517], ["N", 0.3333, 1.0, 0.4517], ["N", 0.1667, 0.1667, 0.4517], ["N", 0.3333, 0.5, 0.4517], ["N", 0.5, 0.8333, 0.4517], ["N", 0.5, 0.3333, 0.4517], ["N", 0.6667, 0.6667, 0.4517], ["N", 0.8333, 1.0, 0.4517], ["N", 0.6667, 0.1667, 0.4517], ["N", 0.8333, 0.5, 0.4517], ["N", 0.0, 0.8333, 0.4517], ["N", 1.0, 0.3333, 0.4517], ["Ga", 0.1667, 0.6667, 0.4119], ["Ga", 0.3333, 1.0, 0.4119], ["Ga", 0.1667, 0.1667, 0.4119], ["Ga", 0.3333, 0.5, 0.4119], ["Ga", 0.5, 0.8333, 0.4119], ["Ga", 0.5, 0.3333, 0.4119], ["Ga", 0.6667, 0.6667, 0.4119], ["Ga", 0.8333, 1.0, 0.4119], ["Ga", 0.6667, 0.1667, 0.4119], ["Ga", 0.8333, 0.5, 0.4119], ["Ga", 0.0, 0.8333, 0.4119], ["Ga", 1.0, 0.3333, 0.4119], ["N", 0.0, 0.5, 0.3989], ["N", 0.1667, 0.8333, 0.3989], ["N", 0.0, 0.0, 0.3989], ["N", 0.1667, 0.3333, 0.3989], ["N", 0.3333, 0.6667, 0.3989], ["N", 0.3333, 0.1667, 0.3989], ["N", 0.5, 0.5, 0.3989], ["N", 0.6667, 0.8333, 0.3989], ["N", 0.5, 0.0, 0.3989], ["N", 0.6667, 0.3333, 0.3989], ["N", 0.8333, 0.6667, 0.3989], ["N", 0.8333, 0.1667, 0.3989], ["Ga", 0.0, 0.5, 0.3591], ["Ga", 0.1667, 0.8333, 0.3591], ["Ga", 0.0, 0.0, 0.3591], ["Ga", 0.1667, 0.3333, 0.3591], ["Ga", 0.3333, 0.6667, 0.3591], ["Ga", 0.3333, 0.1667, 0.3591], ["Ga", 0.5, 0.5, 0.3591], ["Ga", 0.6667, 0.8333, 0.3591], ["Ga", 0.5, 0.0, 0.3591], ["Ga", 0.6667, 0.3333, 0.3591], ["Ga", 0.8333, 0.6667, 0.3591], ["Ga", 0.8333, 0.1667, 0.3591], ["N", 0.1667, 0.6667, 0.3461], ["N", 0.3333, 1.0, 0.3461], ["N", 0.1667, 0.1667, 0.3461], ["N", 0.3333, 0.5, 0.3461], ["N", 0.5, 0.8333, 0.3461], ["N", 0.5, 0.3333, 0.3461], ["N", 0.6667, 0.6667, 0.3461], ["N", 0.8333, 1.0, 0.3461], ["N", 0.6667, 0.1667, 0.3461], ["N", 0.8333, 0.5, 0.3461], ["N", 0.0, 0.8333, 0.3461], ["N", 1.0, 0.3333, 0.3461], ["H", 0.3333, 1.0, 0.3254], ["H", 0.1667, 0.1667, 0.3254], ["H", 0.3333, 0.5, 0.3254], ["H", 0.5, 0.8333, 0.3254], ["H", 0.6667, 0.6667, 0.3254], ["H", 0.6667, 0.1667, 0.3254], ["H", 0.8333, 0.5, 0.3254], ["H", 0.0, 0.8333, 0.3254], ["H", 1.0, 0.3333, 0.3254], ["Ga", 0.0044, 0.5028, 0.0017], ["Ga", 0.1669, 0.838, 0.9996], ["Ga", 0.9927, 0.9892, 0.9996], ["Ga", 0.1645, 0.3317, 0.9976], ["Ga", 0.3353, 0.6743, 0.9962], ["Ga", 0.3313, 0.1665, 0.0034], ["Ga", 0.5104, 0.506, 0.9988], ["Ga", 0.6634, 0.8421, 0.9996], ["Ga", 0.4964, 0.0007, 0.0024], ["Ga", 0.6658, 0.3288, 0.0], ["Ga", 0.8168, 0.6574, 0.9993], ["Ga", 0.8366, 0.1739, 0.0018], ["N", 0.1711, 0.6736, 0.0126], ["N", 0.3304, 0.0025, 0.0147], ["N", 0.1615, 0.1609, 0.0121], ["N", 0.3367, 0.5019, 0.0094], ["N", 0.4971, 0.8342, 0.014], ["N", 0.5003, 0.3336, 0.0126], ["N", 0.6654, 0.6775, 0.0139], ["N", 0.8348, 0.0041, 0.0129], ["N", 0.6668, 0.168, 0.0142], ["N", 0.8306, 0.4983, 0.0121], ["N", 0.9911, 0.8223, 0.0128], ["N", 0.0059, 0.3365, 0.0142], ["Ga", 0.1688, 0.6687, 0.0521], ["Ga", 0.3327, 0.9996, 0.0536], ["Ga", 0.1648, 0.1659, 0.0525], ["Ga", 0.3338, 0.5011, 0.0509], ["Ga", 0.4994, 0.8323, 0.0527], ["Ga", 0.5008, 0.3341, 0.0529], ["Ga", 0.667, 0.669, 0.0529], ["Ga", 0.8332, 0.0, 0.0524], ["Ga", 0.6668, 0.1669, 0.0533], ["Ga", 0.8334, 0.5004, 0.0524], ["Ga", 0.9987, 0.8313, 0.0523], ["Ga", 0.0014, 0.3336, 0.0531], ["N", 0.0, 0.5, 0.0658], ["N", 0.1667, 0.8333, 0.0658], ["N", 0.0, 0.0, 0.0658], ["N", 0.1667, 0.3333, 0.0658], ["N", 0.3333, 0.6667, 0.0658], ["N", 0.3333, 0.1667, 0.0658], ["N", 0.5, 0.5, 0.0658], ["N", 0.6667, 0.8333, 0.0658], ["N", 0.5, 0.0, 0.0658], ["N", 0.6667, 0.3333, 0.0658], ["N", 0.8333, 0.6667, 0.0658], ["N", 0.8333, 0.1667, 0.0658], ["Ga", 0.0, 0.5, 0.1056], ["Ga", 0.1667, 0.8333, 0.1056], ["Ga", 0.0, 0.0, 0.1056], ["Ga", 0.1667, 0.3333, 0.1056], ["Ga", 0.3333, 0.6667, 0.1056], ["Ga", 0.3333, 0.1667, 0.1056], ["Ga", 0.5, 0.5, 0.1056], ["Ga", 0.6667, 0.8333, 0.1056], ["Ga", 0.5, 0.0, 0.1056], ["Ga", 0.6667, 0.3333, 0.1056], ["Ga", 0.8333, 0.6667, 0.1056], ["Ga", 0.8333, 0.1667, 0.1056], ["N", 0.1667, 0.6667, 0.1186], ["N", 0.3333, 1.0, 0.1186], ["N", 0.1667, 0.1667, 0.1186], ["N", 0.3333, 0.5, 0.1186], ["N", 0.5, 0.8333, 0.1186], ["N", 0.5, 0.3333, 0.1186], ["N", 0.6667, 0.6667, 0.1186], ["N", 0.8333, 1.0, 0.1186], ["N", 0.6667, 0.1667, 0.1186], ["N", 0.8333, 0.5, 0.1186], ["N", 0.0, 0.8333, 0.1186], ["N", 1.0, 0.3333, 0.1186], ["Ga", 0.1667, 0.6667, 0.1584], ["Ga", 0.3333, 1.0, 0.1584], ["Ga", 0.1667, 0.1667, 0.1584], ["Ga", 0.3333, 0.5, 0.1584], ["Ga", 0.5, 0.8333, 0.1584], ["Ga", 0.5, 0.3333, 0.1584], ["Ga", 0.6667, 0.6667, 0.1584], ["Ga", 0.8333, 1.0, 0.1584], ["Ga", 0.6667, 0.1667, 0.1584], ["Ga", 0.8333, 0.5, 0.1584], ["Ga", 0.0, 0.8333, 0.1584], ["Ga", 1.0, 0.3333, 0.1584], ["N", 0.0, 0.5, 0.1714], ["N", 0.1667, 0.8333, 0.1714], ["N", 0.0, 0.0, 0.1714], ["N", 0.1667, 0.3333, 0.1714], ["N", 0.3333, 0.6667, 0.1714], ["N", 0.3333, 0.1667, 0.1714], ["N", 0.5, 0.5, 0.1714], ["N", 0.6667, 0.8333, 0.1714], ["N", 0.5, 0.0, 0.1714], ["N", 0.6667, 0.3333, 0.1714], ["N", 0.8333, 0.6667, 0.1714], ["N", 0.8333, 0.1667, 0.1714], ["Ga", 0.0, 0.5, 0.2111], ["Ga", 0.1667, 0.8333, 0.2111], ["Ga", 0.0, 0.0, 0.2111], ["Ga", 0.1667, 0.3333, 0.2111], ["Ga", 0.3333, 0.6667, 0.2111], ["Ga", 0.3333, 0.1667, 0.2111], ["Ga", 0.5, 0.5, 0.2111], ["Ga", 0.6667, 0.8333, 0.2111], ["Ga", 0.5, 0.0, 0.2111], ["Ga", 0.6667, 0.3333, 0.2111], ["Ga", 0.8333, 0.6667, 0.2111], ["Ga", 0.8333, 0.1667, 0.2111], ["N", 0.1667, 0.6667, 0.2241], ["N", 0.3333, 1.0, 0.2241], ["N", 0.1667, 0.1667, 0.2241], ["N", 0.3333, 0.5, 0.2241], ["N", 0.5, 0.8333, 0.2241], ["N", 0.5, 0.3333, 0.2241], ["N", 0.6667, 0.6667, 0.2241], ["N", 0.8333, 1.0, 0.2241], ["N", 0.6667, 0.1667, 0.2241], ["N", 0.8333, 0.5, 0.2241], ["N", 0.0, 0.8333, 0.2241], ["N", 1.0, 0.3333, 0.2241], ["H", 0.3333, 1.0, 0.2449], ["H", 0.1667, 0.1667, 0.2449], ["H", 0.3333, 0.5, 0.2449], ["H", 0.5, 0.8333, 0.2449], ["H", 0.6667, 0.6667, 0.2449], ["H", 0.6667, 0.1667, 0.2449], ["H", 0.8333, 0.5, 0.2449], ["H", 0.0, 0.8333, 0.2449], ["H", 1.0, 0.3333, 0.2449], ["Ge", 0.4238, 0.3127, 0.8327], ["O", 0.5864, 0.7486, 0.7364], ["Ge", 0.0533, 0.0786, 0.9019], ["O", 0.2483, 0.2528, 0.8233], ["O", 0.8735, 0.8554, 0.6492], ["O", 0.401, 0.9749, 0.655], ["Ge", 0.7555, 0.2793, 0.6283], ["Ge", 0.6726, 0.6, 0.8422], ["O", 0.2578, 0.3893, 0.775], ["O", 0.1473, 0.2808, 0.9621], ["O", 0.7671, 0.7638, 0.86], ["O", 0.6285, 0.6243, 0.6684], ["O", 0.3741, 0.5509, 0.6358], ["O", 0.6712, 0.2158, 0.8767], ["O", 0.4884, 0.4805, 0.8463], ["Ge", 0.9388, 0.8872, 0.8509], ["O", 0.5719, 0.1258, 0.6931], ["O", 0.948, 0.9206, 0.8154], ["Ge", 0.9919, 0.8422, 0.6272], ["O", 0.3914, 0.6053, 0.6907], ["O", 0.4599, 0.8223, 0.9154], ["Ge", 0.7336, 0.1632, 0.7056], ["O", 0.2527, 0.9611, 0.8134], ["O", 0.8571, 0.1891, 0.6803], ["O", 0.1777, 0.9048, 0.965], ["O", 0.5858, 0.1121, 0.8216], ["O", 0.886, 0.6948, 0.6077], ["Ge", 0.4055, 0.9748, 0.6914], ["Zn", 0.8704, 0.4855, 0.6861], ["Ge", 0.27, 0.3357, 0.9363], ["O", 0.5138, 0.3157, 0.8021], ["Ge", 0.1135, 0.471, 0.7194], ["O", 0.201, 0.1062, 0.7709], ["O", 0.7143, 0.1039, 0.6294], ["Zn", 0.8268, 0.011, 0.9453], ["Ge", 0.7522, 0.902, 0.7323], ["O", 0.0518, 0.9232, 0.9131], ["O", 0.5383, 0.4811, 0.606], ["Ge", 0.1876, 0.1861, 0.6274], ["O", 0.1354, 0.5689, 0.7851], ["O", 0.841, 0.1903, 0.9649], ["O", 0.2499, 0.9475, 0.7039], ["O", 0.4427, 0.8655, 0.7118], ["Ge", 0.874, 0.9799, 0.7914], ["Ge", 0.9967, 0.5473, 0.9371], ["O", 0.6087, 0.2797, 0.6098], ["O", 0.8116, 0.8804, 0.701], ["O", 0.3392, 0.5099, 0.9275], ["O", 0.1731, 0.8495, 0.6052], ["O", 0.0645, 0.5748, 0.7015], ["O", 0.0038, 0.6973, 0.8079], ["O", 0.0605, 0.4042, 0.6494], ["O", 0.2334, 0.716, 0.8364], ["O", 0.5544, 0.8366, 0.6574], ["Ge", 0.0352, 0.2682, 0.6719], ["O", 0.2224, 0.2225, 0.9085], ["O", 0.9349, 0.6664, 0.9459], ["O", 0.8595, 0.3903, 0.9218], ["O", 0.1716, 0.8307, 0.7608], ["Ge", 0.4923, 0.6557, 0.6609], ["O", 0.3226, 0.6359, 0.8812], ["O", 0.4198, 0.9438, 0.8664], ["Ge", 0.5935, 0.4191, 0.9445], ["O", 0.994, 0.1612, 0.7904], ["Ge", 0.59, 0.9263, 0.6264], ["Ge", 0.2655, 0.9933, 0.7785], ["O", 0.8678, 0.3263, 0.5994], ["O", 0.4771, 0.0105, 0.9666], ["O", 0.053, 0.0125, 0.6098], ["Ge", 0.1419, 0.8023, 0.8306], ["O", 0.0136, 0.048, 0.8671], ["O", 0.866, 0.9141, 0.7579], ["O", 0.0023, 0.3705, 0.7461], ["O", 0.0553, 0.8253, 0.8573], ["O", 0.0361, 0.4911, 0.9664], ["O", 0.6333, 0.4562, 0.9116], ["O", 0.3543, 0.275, 0.6477], ["O", 0.6985, 0.9315, 0.7967], ["O", 0.4245, 0.1938, 0.8555], ["O", 0.6545, 0.8794, 0.9627], ["O", 0.1366, 0.3494, 0.7008], ["O", 0.9328, 0.9186, 0.9642], ["Ge", 0.1748, 0.2226, 0.7912], ["O", 0.9318, 0.1089, 0.9163], ["Ge", 0.5332, 0.1163, 0.856], ["O", 0.6595, 0.6654, 0.8093], ["O", 0.1453, 0.6323, 0.9174], ["Ge", 0.3158, 0.6507, 0.9177], ["Ge", 0.5691, 0.1966, 0.7935], ["O", 0.6518, 0.5477, 0.9708], ["Ge", 0.8515, 0.3846, 0.7522], ["O", 0.3651, 0.7238, 0.9604], ["Ge", 0.4356, 0.7119, 0.7191], ["Ge", 0.5181, 0.9055, 0.9467], ["Ge", 0.207, 0.5333, 0.6324], ["Ge", 0.2616, 0.8513, 0.635], ["O", 0.6585, 0.8435, 0.6072], ["O", 0.7497, 0.5025, 0.8488], ["O", 0.4125, 0.3312, 0.9542], ["O", 0.913, 0.5639, 0.7561], ["Ge", 0.7994, 0.7545, 0.6778], ["O", 0.5183, 0.7797, 0.8403], ["O", 0.7743, 0.3825, 0.6551], ["O", 0.1682, 0.3075, 0.6078], ["O", 0.2361, 0.6911, 0.647], ["O", 0.7405, 0.0561, 0.7309], ["O", 0.7824, 0.3359, 0.7181], ["Zn", 0.7034, 0.3975, 0.8818], ["Ge", 0.0295, 0.8544, 0.9454], ["Ge", 0.4731, 0.319, 0.6207], ["O", 0.4442, 0.0759, 0.7701], ["O", 0.2793, 0.5873, 0.7382], ["Ge", 0.3783, 0.7727, 0.8587], ["O", 0.1123, 0.8484, 0.6523], ["O", 0.4344, 0.6935, 0.7852], ["Ge", 0.752, 0.2338, 0.9406], ["O", 0.0794, 0.1547, 0.6566], ["O", 0.651, 0.071, 0.9266], ["O", 0.7305, 0.2764, 0.7755], ["O", 0.3277, 0.1747, 0.6035], ["O", 0.8884, 0.6715, 0.6903], ["Ge", 0.0577, 0.6706, 0.7769], ["Zn", 0.0904, 0.7815, 0.6942], ["Ge", 0.2766, 0.5529, 0.7763], ["O", 0.445, 0.9144, 0.6074], ["O", 0.1781, 0.5535, 0.598], ["O", 0.6616, 0.3125, 0.9608], ["Ge", 0.5751, 0.7635, 0.8089]]}, "definitions": "The barrier for holes is the channel's valence edge less the insulator's, and that for electrons is the insulator's conduction edge less the channel's. By our own rule, the glass's valence edge passes over one filled level for every 20 anions, which in oxides usually puts it 0.2 to 0.7 eV under the highest, and with nitrogen can put it further. Its conduction edge passes over up to as many empty levels that are spread over fewer than ten atoms.", "run_times": ["r²SCAN and HSE06 on the channel's crystal (4 atoms): 11 s on 16 vCPUs (Intel Xeon).", "melt, quench and vibrations of the glass with PET-MAD, 6 runs (116 atoms): 1,964 to 2,611 s each on 4 vCPUs (AMD EPYC).", "r²SCAN relaxation of the glass in the DFT code, 6 runs (116 atoms): 251 to 923 s each on 16 vCPUs (Intel Xeon).", "levels of the glass in the DFT code, once with HSE06 and twice with dielectric-dependent PBE0, 6 runs (116 atoms): 713 to 1,367 s each on 16 vCPUs (Intel Xeon).", "melt and quench of the insulator on the channel with PET-MAD, 10 runs (296 atoms): 605 to 1,710 s each on 16 vCPUs (AMD EPYC, Intel Xeon).", "r²SCAN relaxation of the stack in the DFT code, 10 runs (386 atoms): 270 to 1,514 s each on 16 vCPUs (Intel Xeon)."]}